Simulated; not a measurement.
{"formula": "YBiOS2", "space_group": "P4/nmm", "property": "band gap under pressure", "method": {"name": "r²SCAN+rVV10, from cells of slightly less and more volume with the shape and atoms relaxed, at 0 K", "program": "dft", "known_error": "In our tests of r²SCAN on nine mostly stiff crystals without moments, the gap's dE/d ln V was on average 1.0 eV from the measured one and its dE/dP 7 meV per GPa, though a soft crystal's error per GPa can be many times that."}, "notes": ["Its molecules, chains or layers are only weakly bound to one another, so the modulus, and any slope per GPa, is rough.", "The remaining notes are on the crystal's structure and ground state.", "The ground state's two gaps alone don't show whether spin–orbit coupling has inverted the bands.", "Without spin–orbit coupling, the gap in r²SCAN+rVV10 of a compound of Pb, Bi or Po can be far wider than the real one, as it is in PbTe and Bi₂Te₃.", "With spin–orbit coupling a gap in r²SCAN+rVV10 is usually too narrow, unless the bands are inverted, so it needn't be nearer the real one than the gap without."], "caution": "Some of these results are doubtful; see the notes after them.", "values": {"gap_slope_with_pressure_meV_per_GPa": -34.7, "gap_slope_with_log_volume_eV": 2.38, "least_direct_gap_slope_with_log_volume_eV": 2.42, "hydrostatic_bulk_modulus_GPa": 68.5}, "structure": {"origin_choice": 2, "cell": {"a": 3.903, "c": 13.933}, "sites": [["Y", "2c", 0.25, 0.25, 0.0796], ["Bi", "2c", 0.25, 0.25, 0.6363], ["O", "2a", 0.75, 0.25, 0], ["S", "2c", 0.25, 0.25, 0.3933], ["S", "2c", 0.25, 0.25, 0.8164]], "relaxed_in": "r²SCAN+rVV10", "starting_structure": "a calculated one from the Open Quantum Materials Database"}, "ground_state": {"method": "r²SCAN+rVV10", "program": "dft", "energy_above_hull_meV_per_atom": 56, "band_gap_eV": 0.91, "band_gap_with_spin_orbit_eV": 0.34, "magnetic_order": "none"}, "notes_on_the_results": {"notes": ["With 2% less and more volume (steps of 0.02 in ln V), and the shape and atoms relaxed, the pressure changes by +1.46 and −1.28 GPa, which is a bulk modulus of 68.5 GPa. Each 1% of volume changes a by 0.21% and c by 0.58%.", "The r²SCAN+rVV10 gap changes by −50 meV when squeezed and by +45 meV when stretched, so dE/d ln V is 2.38 eV and dE/dP is −34.7 meV per GPa.", "The least direct gap changes by −51 meV when squeezed and by +46 meV when stretched, so its dE/d ln V is 2.42 eV and its dE/dP is −35.3 meV per GPa.", "Spin–orbit coupling more than halves the gap in r²SCAN+rVV10, so these values, which leave it out, may be far off."]}, "run_times": {"this_property": ["r²SCAN+rVV10 relaxation in a fixed cell, 5 runs (10 atoms, 196 k-points): from 8 s (2 steps) to 13 s (5 steps) on 16 vCPUs (AMD EPYC), summing to 55 s.", "r²SCAN+rVV10 single point with band energies, 3 runs (10 atoms, 50 k-points): from 11 s (bands at 28 k-points) to 14 s (bands at 42 k-points) on 4 vCPUs (AMD EPYC), summing to 37 s.", "Together these used 17 vCPU-minutes."]}}